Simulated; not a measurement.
{"formula": "Mn5(SO3)2(SO4)(OH)4·2H2O", "space_group": "P2_1/m", "property": "relaxed structure and formation energy", "method": {"name": "r²SCAN+U (U = 1.7 eV on Mn)", "program": "dft", "known_error": "On oxides and halides with a U in our tests, it missed measured formation enthalpies by 0.03 eV per atom and volumes by 1% on average. Its competing phases and elements may have used any of our builds. Put on one zero, their energies agreed within 0.13 meV per atom in nine of ten, but about one magnetic run in fifty ended in another state."}, "notes": ["The hull is built from a list of measured and predicted phases of these elements, in the same method. Most of those were relaxed by a learned potential and then loosely by DFT, which in a few left the potential's cell as it was.", "The energies of the metals with a U, and of O₂, F₂ and Cl₂, each have a shift that is fitted to measured formation enthalpies.", "The formation energy leaves out zero-point energy, which matters with so much hydrogen.", "A label such as Mn1 counts that element's sites, in the structure's order.", "The formation energy is relative to Mn's fitted energy, H₂ molecules, orthorhombic S₈ and O₂'s fitted energy.", "Our list of phases has no other structure of this formula, so none was compared.", "In our tests on oxides of divalent Mn or Ni, the gap in r²SCAN with a U was mostly too narrow, by up to 1.8 eV.", "r²SCAN+U can choose the wrong magnetic order, or give one to a crystal that really has none."], "caution": "Some of these results are doubtful; see the notes after them.", "structure": {"cell": {"a": 7.584, "b": 8.572, "c": 10.863, "beta": 101.24}, "sites": [["Mn", "2e", 0.0541, 0.25, 0.1098], ["Mn", "4f", 0.0558, 0.0496, 0.36], ["Mn", "4f", 0.3092, 0.0511, 0.8943], ["H", "2e", 0.3134, 0.25, 0.3389], ["H", "2e", 0.3785, 0.25, 0.0797], ["H", "4f", 0.0306, 0.5624, 0.1321], ["H", "4f", 0.4107, 0.5153, 0.3354], ["H", "4f", 0.374, 0.6209, 0.4472], ["S", "2e", 0.2362, 0.25, 0.6129], ["S", "2e", 0.648, 0.25, 0.3107], ["S", "2e", 0.669, 0.25, 0.8851], ["O", "2e", 0.1857, 0.25, 0.3049], ["O", "2e", 0.2519, 0.25, 0.7559], ["O", "2e", 0.2702, 0.25, 0.0156], ["O", "2e", 0.5706, 0.25, 0.4258], ["O", "2e", 0.8477, 0.25, 0.3424], ["O", "2e", 0.8734, 0.25, 0.9306], ["O", "4f", 0.0375, 0.5232, 0.841], ["O", "4f", 0.1156, 0.108, 0.5672], ["O", "4f", 0.3178, 0.5571, 0.3757], ["O", "4f", 0.3983, 0.6079, 0.0495], ["O", "4f", 0.4155, 0.6078, 0.7622]], "relaxed_in": "r²SCAN+U (U = 1.7 eV on Mn)", "before_relaxation": {"source": "a measured one from the Crystallography Open Database", "space_group": "P2_1/m", "cell": {"a": 7.612, "b": 8.533, "c": 10.927, "beta": 101.6}, "sites": [["Mn", "2e", 0.0556, 0.25, 0.1121], ["Mn", "4f", 0.0541, 0.0506, 0.3598], ["Mn", "4f", 0.3062, 0.0509, 0.8956], ["H", "2e", 0.3, 0.25, 0.327], ["H", "2e", 0.351, 0.25, 0.078], ["H", "4f", 0.038, 0.556, 0.146], ["H", "4f", 0.355, 0.529, 0.325], ["H", "4f", 0.359, 0.614, 0.441], ["S", "2e", 0.2339, 0.25, 0.6143], ["S", "2e", 0.6516, 0.25, 0.3039], ["S", "2e", 0.6688, 0.25, 0.8871], ["O", "2e", 0.1877, 0.25, 0.3069], ["O", "2e", 0.2496, 0.25, 0.7555], ["O", "2e", 0.2663, 0.25, 0.0154], ["O", "2e", 0.5715, 0.25, 0.4135], ["O", "2e", 0.8521, 0.25, 0.3394], ["O", "2e", 0.8708, 0.25, 0.9343], ["O", "4f", 0.0347, 0.5218, 0.8407], ["O", "4f", 0.116, 0.1081, 0.5674], ["O", "4f", 0.3144, 0.5649, 0.3818], ["O", "4f", 0.4006, 0.608, 0.0516], ["O", "4f", 0.408, 0.6079, 0.7688]]}}, "values": {"formation_energy_eV_per_atom": -1.556, "energy_above_hull_meV_per_atom": 31, "band_gap_eV": 3.7, "gap_is_direct": false, "least_direct_gap_eV": 3.73, "density_g_per_cm3": 3.04, "volume_Å3_per_atom": 10.82, "magnetic_order": "ferrimagnetic", "kind_of_order_is_decided_in_this_method": false, "net_moment_μB_per_formula_unit": 5.0, "dimensions_of_bonding": 3, "is_polar": false, "nearest_neighbours_Å": {"H–O": 0.97, "S–O": 1.48, "Mn–O": 2.09}, "neighbours": {"Mn1": "5 O at 2.09 to 2.17 Å [MnO₅ trigonal bipyramid]", "Mn2 and Mn3": "6 O at 2.12 to 2.32 Å [MnO₆ octahedron, angles 74 to 109°]", "H1, H3 and H5": "1 O at 0.97 to 0.98 Å, facing 1 O at 1.75 to 1.99 Å (O–H···O 168 to 174°)", "H2": "1 O at 0.97 Å, facing 2 O at 2.41 Å (O–H···O 148°)", "H4": "1 O at 0.97 Å, facing 1 O at 2.13 Å (O–H···O 170°)", "S1 and S3": "3 O at 1.53 to 1.55 Å", "S2": "4 O (3 at 1.48 and 1 at 1.49 Å)", "O1, O3 and O7": "1 H at 0.97 Å and 3 Mn at 2.09 to 2.21 Å", "O2, O5, O8 and O10": "1 S at 1.49 to 1.55 Å and 2 Mn at 2.13 to 2.32 Å", "O4": "1 S at 1.48 Å", "O6 and O11": "1 S at 1.48 to 1.53 Å and 1 Mn at 2.15 to 2.24 Å (S–O–Mn 136°)", "O9": "2 H at 0.97 and 0.98 Å (109° apart) and 1 Mn at 2.16 Å"}, "shortest_distances_of_other_pairs_Å": {"Mn–Mn": 3.21}, "lowest_mixture_of_other_formulas": [{"formula": "Mn2(SO4)(OH)2", "space_group": "C2/c", "share_of_atoms": 0.688, "formation_energy_eV_per_atom": -1.705, "structure_is_from": "the Materials Project"}, {"formula": "H2O", "space_group": "Cmc2_1", "share_of_atoms": 0.141, "formation_energy_eV_per_atom": -1.094, "structure_is_from": "the Materials Project"}, {"formula": "MnSO4·H2O", "space_group": "C2/c", "share_of_atoms": 0.141, "formation_energy_eV_per_atom": -1.616}, {"formula": "MnS", "space_group": "F-43m", "share_of_atoms": 0.031, "formation_energy_eV_per_atom": -1.114, "structure_is_from": "the Materials Project"}], "energy_above_that_mixture_meV_per_atom": 31}, "measured": ["Measured at 293 K: a = 7.612 Å, b = 8.533 Å, c = 10.927 Å and β = 101.60° (Dalton Transactions, 2013; COD 7022962). The relaxed volume is 0.4% smaller. In the measured cell, the relaxed fractional coordinates put every atom but H within 0.14 Å of its measured place, and every H within 0.44 Å. A measured place of H is often rough, above all where it was found with X-rays, which hardly see H and put it too near the atom that it is bonded to.", "Measured: volume 10.86 Å³/atom (293 K, diffraction)."], "notes_on_the_results": {"notes": ["DFT reaches this structure both by itself and after a learned potential has taken the relaxation's first steps. No distortion of lower symmetry was looked for, except any that an order of spins or orbitals brings, so the crystal may be unstable against one.", "Through its 5 O, Mn1 shares edges with 2 Mn, and corners with 4 Mn (Mn–O–Mn 120 to 123°) and 1 S. Through its 6 O, Mn2 shares edges with 3 Mn, and corners with 1 Mn (Mn–O–Mn 114°) and 3 S. Through its 6 O, Mn3 shares edges with 2 Mn, and corners with 3 Mn (Mn–O–Mn 114 to 123°) and 4 S. Through its 3 O, S1 shares corners with 6 Mn. Through its 4 O, S2 shares corners with 4 Mn. Through its 3 O, S3 shares corners with 5 Mn.", "The MnS in the mixture lies 29 meV per atom below its usual form, which is in space group Fm-3m (COD 9008675).", "The relaxed crystal is itself among the listed phases, one from the Materials Project, and the Materials Project or the COD lists a sample in its space group.", "The magnetic order is undecided, since the lowest states are too close to rank with confidence.", "Occupations of the d shells' natural orbitals, out of 1 for each spin, with U = 1.7 eV on Mn: Mn1, majority 1.00 × 3, 0.99 × 2 and minority 0.09, 0.06, 0.04, 0.03, 0.02; Mn2, majority 1.00 × 3, 0.99 × 2 and minority 0.09, 0.07, 0.02 × 3; Mn3, majority 1.00 × 3, 0.99 × 2 and minority 0.09, 0.07, 0.02 × 3.", "The band gap is indirect, from the zone-boundary point k = (0, 0, 0.5) to Γ. At their nearest, the two edges' k-points lie 0.29 Å⁻¹ apart. Both edges of the gap belong to the majority spin. The least direct gap within one spin lies at Γ. Here k is in the reciprocal axes of the conventional cell."]}, "run_times": {"relaxation_and_ground_state": ["The learned potential PET-OMat, first guess at the structure, which DFT may not use (64 atoms): 12 s on 4 vCPUs (AMD EPYC).", "r²SCAN+U single point, 81 runs (spin-polarised): from 12 s (64 atoms, 18 k-points, light settings) to 60 s (128 atoms, 36 k-points) on 16 vCPUs, summing to 34 min.", "r²SCAN+U relaxation, 2 runs (64 atoms, spin-polarised): 40 s (12 k-points, 9 steps) and 53 s (18 k-points, 11 steps) on 16 vCPUs (AMD EPYC).", "r²SCAN+U single point with band energies, 2 runs (64 atoms, 72 k-points, spin-polarised): 67 s (bands at 30 k-points) and 74 s (bands at 50 k-points) on 16 vCPUs (AMD EPYC).", "Together these used 10 vCPU-hours."]}}